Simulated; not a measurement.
{"formula": "Cu2CdSnSe4", "space_group": "I-42m", "property": "the band gap as a Kohn–Sham gap plus an explicit derivative discontinuity", "method": {"name": "the GLLB-SC potential, starting from the crystal as relaxed in r²SCAN", "program": "GPAW 26.7.0", "run_in": "GLLB-SC", "in_general": "Kuisma and colleagues' potential (2010) models exact exchange, and jumps when an electron is added. It runs self-consistently on the ground state's structure, in any antiferromagnetic order, without spin–orbit coupling. Against measured gaps (Tran and Blaha's list, 2017), at measured cells, ours err by 0.35 eV without bias for 29 common s–p semiconductors. They average 0.8 eV too high for 19 wide-gap insulators, and 0.9 too low for four copper(I) compounds. GPAW gives the levels and the discontinuity, and our own scripts find the band edges. Any check in JDFTx uses pseudopotentials from an atomic solver of our own, since it can't read GPAW's files."}, "structure": {"cell": {"a": 5.853, "c": 11.467}, "sites": [["Cu", "4d", 0, 0.5, 0.25], ["Cd", "2a", 0, 0, 0], ["Sn", "2b", 0, 0, 0.5], ["Se", "8i", 0.2441, 0.2441, 0.3595]], "relaxed_in": "r²SCAN", "starting_structure": "a measured one from the Crystallography Open Database"}, "values": {"band_gap_in_GLLB-SC_in_eV": 0.29, "excess_of_the_least_direct_gap_over_the_band_gap_in_GLLB-SC_in_eV": 0}, "notes_on_the_results": {"notes": ["Band gap in GLLB-SC, by GPAW, on the structure that r²SCAN gave: 0.29 eV, direct, at Γ.", "The Kohn–Sham levels lie 0.20 eV apart, and the derivative discontinuity raises the empty ones by 0.09 eV.", "Band gap in r²SCAN itself, by our DFT code in the ground state: none, or under 0.05 eV, as the valence and conduction bands touch or nearly do. The valence bands' top is at a point near k = (0.02, 0, 0.01), and the conduction bands' bottom at Γ. The bands cross or nearly do, for instance at Γ. Here k is in the reciprocal axes of the conventional cell."]}, "run_times": {"this_calculation": ["GPAW, GLLB-SC ground state and band-edge search (8 atoms, 147 k-points): 77 s on 16 vCPUs (AMD EPYC)."]}}